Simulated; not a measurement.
{"formula": "NiTa3S6", "space_group": "P6_322", "property": "altermagnetism and spin splitting", "method": {"name": "r²SCAN", "program": "dft", "known_error": "Its classing of a given order agreed with a second analysis for all 137 antiferromagnets in our tests, and r²SCAN overstated the largest splitting by 40% in the one metal that we set against photoemission (Yang et al., arXiv:2405.12575)."}, "notes": ["A mean splitting is over a k-mesh with points where symmetry allows no splitting, which in our tests made it typically 5% too low, and can hide most of a small one.", "The search can miss an order that alternates from cell to cell, which would be no altermagnet. In our tests on 166 altermagnets that such a search had put below all other sorts of order, a missed one cut that lead by over 25% in a quarter of them, and lay below the altermagnet in two.", "The remaining notes are on the crystal's structure and ground state.", "Without a U, r²SCAN can turn an insulating sulfide or selenide with moments into a metal, as r²SCAN did GaV₄S₈ in our tests, though most such metals had no gap in HSE06 either.", "r²SCAN can give a metal moments that are too large, or that the real one lacks, and can choose the wrong order."], "structure": {"cell": {"a": 5.768, "c": 12.02}, "sites": [["Ni", "2c", "1/3", "2/3", 0.25], ["Ta", "2a", 0, 0, 0], ["Ta", "4f", "1/3", "2/3", 0.5028], ["S", "12i", -0.0005, 0.3324, 0.8703]], "relaxed_in": "r²SCAN", "starting_structure": "a calculated one from the Materials Cloud three-dimensional crystals database, as copied in the data set Massive Atomic Diversity"}, "values": {"is_altermagnet": true, "largest_spin_moment_within_a_sphere_μB": 1.19, "wave_type": "g", "mean_splitting_in_the_top_1_eV_of_filled_states_eV": 0.027, "mean_splitting_in_the_bottom_1_eV_of_empty_states_eV": 0.012, "largest_splitting_in_those_filled_states_eV": 0.319, "largest_spin_polarisation_of_a_current_percent": 0, "is_clearly_below_other_sorts_of_order": true, "best_other_order_less_best_altermagnet_meV_per_magnetic_atom": 4.9}, "ground_state": {"method": "r²SCAN", "program": "dft", "energy_above_hull_meV_per_atom": 0, "magnetic_order": "antiferromagnetic"}, "notes_on_the_results": {"notes": ["In the calculated order, spins are parallel out to 5.77 Å, and opposed in all of the Ni–Ni pairs at 6.87 Å and in all at 8.97 Å. The real crystal's pattern can be another.", "It is an altermagnet, of g-wave type. No translation or inversion takes one spin's atoms to the other's, but a sixfold screw rotation does. So the two spins' bands are split, with a sign that changes across four surfaces through Γ. Of the orders that were searched, the best that isn't an altermagnet lies 4.9 meV per Ni higher. That compares the best order of each sort on the structure and k-points of the search's rougher runs, and so leaves out what each gains by relaxing. Some planes of its magnetic atoms lie 6.0 Å apart, and with the spins reversed in every other period across those it would be no altermagnet. With no atom moved, that order lies 4.9 meV per Ni higher. The energy that is given for the best other order counts that one too.", "The splittings leave out spin–orbit coupling, and are between each band and the same band of the other spin at its k-point. The largest splitting found in the top 1 eV of the filled states is 0.32 eV, between −0.98 and −0.66 eV from the Fermi level, at a point near k = (0.33, 0.33, 0.17). Bands are paired in order of energy, which understates a splitting where they cross. By its symmetry, a current is unpolarised in every direction. Here k is in the reciprocal axes of the conventional cell."]}, "run_times": {"this_property": ["r²SCAN single point, 2 runs (spin-polarised): 22 s (20 atoms, 196 k-points) and 47 s (40 atoms, 98 k-points) on 16 vCPUs (AMD EPYC)."]}}